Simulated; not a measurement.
{"formula": "CsLi2Cd2Cl7", "space_group": "I4/mmm", "property": "electric field gradients and quadrupole couplings", "method": {"name": "r²SCAN+rVV10", "program": "dft", "known_error": "In our tests on 74 crystals, 83 quadrupole couplings of various elements lay typically 10% from the measured ones, and within 25% four times in five, though small ones can be far off."}, "notes": ["The gradients are for atoms at rest. Vzz is the tensor's principal value of largest size. A coupling is the size of eQVzz/h, for the isotope's tabulated quadrupole moment Q (Stone, IAEA, INDC(NDS)-0833, 2021). A site's number counts its element's sites in the structure's order.", "The remaining notes are on the crystal's structure and ground state.", "The gap of a halide in r²SCAN+rVV10 is typically 25 to 35% too narrow, by our tests."], "structure": {"cell": {"a": 5.235, "c": 20.722}, "sites": [["Cs", "2a", 0, 0, 0], ["Li", "4d", 0, 0.5, 0.25], ["Cd", "4e", 0, 0, 0.3754], ["Cl", "2b", 0, 0, 0.5], ["Cl", "4e", 0, 0, 0.2514], ["Cl", "8g", 0, 0.5, 0.1264]], "relaxed_in": "r²SCAN+rVV10", "starting_structure": "a calculated one from the Alexandria database"}, "values": {"sites": {"Cs": {"Vzz_1e21_V_per_m2": -1.53, "asymmetry": 0.0, "isotope": "133Cs", "quadrupole_coupling_size_MHz": 0.127, "highest_NQR_line_MHz": 0.027}, "Li": {"Vzz_1e21_V_per_m2": -0.039, "asymmetry": 0.0, "isotope": "7Li", "quadrupole_coupling_size_MHz": 0.038, "highest_NQR_line_MHz": 0.019}, "Cd": {"Vzz_1e21_V_per_m2": -2.69, "asymmetry": 0.0}, "Cl1": {"Vzz_1e21_V_per_m2": 12.7, "asymmetry": 0.0, "Vzz_axis": "along c (towards a neighbouring Cd)", "isotope": "35Cl", "quadrupole_coupling_size_MHz": 25.0, "highest_NQR_line_MHz": 12.5}, "Cl2": {"Vzz_1e21_V_per_m2": 3.54, "asymmetry": 0.0, "Vzz_axis": "along c (towards a neighbouring Cd)", "isotope": "35Cl", "quadrupole_coupling_size_MHz": 7.0, "highest_NQR_line_MHz": 3.5}, "Cl3": {"Vzz_1e21_V_per_m2": 11.6, "asymmetry": 0.43, "Vzz_axis": "at right angles to c (towards a neighbouring Cd)", "isotope": "35Cl", "quadrupole_coupling_size_MHz": 22.8, "highest_NQR_line_MHz": 11.8}}}, "ground_state": {"method": "r²SCAN+rVV10", "program": "dft", "energy_above_hull_meV_per_atom": 16, "magnetic_order": "none"}, "notes_on_the_results": {"notes": ["By Löwdin's projections, Cl1's p orbital along the axis of Vzz holds 1.80 electrons, and the two across it 1.90 each on average; Cl2's p orbital along the axis of Vzz holds 1.86 electrons, and the two across it 1.92 each on average; Cl3's p orbital along the axis of Vzz holds 1.81 electrons, and the two across it 1.93 each on average. These counts move charge from anions to cations, so they compare only between sites with like neighbours, and to about 0.03 electron. In our tests an imbalance of under 0.2 electron followed the gradient poorly."]}, "run_times": {"this_property": ["r²SCAN+rVV10 single point with electric field gradients (12 atoms, 147 k-points): 19 s on 4 vCPUs (Intel Xeon).", "r²SCAN+rVV10 single point (12 atoms, 147 k-points): 34 s on 4 vCPUs (Intel Xeon).", "Together these used 3.5 vCPU-minutes."]}}